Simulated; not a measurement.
{"material": "amorphous SiO₂/largely crystalline HfO₂ with an oxide layer of 75% Al and 25% Pb", "family": "dipole layers between amorphous silica and largely crystalline hafnia", "design": {"dopant": "Pb", "codopant": "Al", "share": 75}, "added_cations_1e14_per_cm2": {"Al": 5.44, "Pb": 1.81}, "method": "Learned potentials made this structure. NEP89 quenched the two films, and PET-MAD relaxed them, and then, with every mass set to 25 u, melted the middle of the stack at 5000 K, held it at 3200 K for 4.5 ps, cooled it to 1400 K in 9 ps and then to 100 K, and relaxed it. r²SCAN at 500 eV (PAW, Γ point, dipole correction) then relaxed it for up to 12 steps, towards 0.12 eV/Å. Atoms tagged 0 stayed where the potentials put them, and those tagged 2 moved as one body. The undoped stacks' and crystalline oxides' values were calculated beforehand in the DFT code, with the same PAW files. A threshold shift is the vacuum step of a blank, which is the same stack with a layer of HfO₂, less this stack's.", "check_against_measurements": "This method missed its check: for six elements, differences between mean shifts were 0.32 V off, where 0.25 was allowed and predicting no change gives 0.44. That supports a large change's direction, and not its size. The other quantities are unchecked. Measured with Al alone, in other stacks: +40 mV for each 10¹⁴/cm² (Suarez-Segovia et al., IEEE Electron Device Letters), and +0.12 V for 0.56 nm of its oxide (Zheng et al., IEEE Transactions on Electron Devices, 2022). No measured shift was compared for Pb.", "limits": "There is no silicon channel, gate metal or fixed charge, and the layer was put at the interface by hand. The potentials have no explicit long-range electrostatics. PET-MAD's energies favour large dipoles more than r²SCAN's do, so it probably exaggerates differences between layers. The slab's free faces can set its gap. The melt's height is fixed by an assumed volume for each oxide, which the added thickness mostly repeats.", "note": "This is one small glass. Its step scatters from glass to glass by 0.6 to 1.2 V, depending on the layer, so only the mean of many is a prediction. A state's shares are as the DFT code divides it among the atoms, and another division would give other shares.", "zero_of_the_shifts": "The blank only adds HfO₂ to HfO₂, which should shift nothing, yet its vacuum step lies 0.26 ± 0.05 V from that of the stack with no layer, for an unknown cause. So the zero of these shifts is unsure by about that much, and those from the blank were mostly more negative than the measured ones. This layer's mean shift is negative from the blank and positive from the stack with no layer, so the calculation doesn't show which way it moves a threshold.", "threshold_shift_of_all_cells_V": {"mean": -0.208, "standard_error": 0.081, "cells": 128, "mean_from_the_stack_with_no_layer": 0.057}, "r2SCAN": {"vacuum_step_hafnia_less_silica_eV": -1.684, "slab_gap_eV": 3.625, "highest_filled_state_shares": {"O": 0.93, "Si": 0.01, "Hf": 0.01, "Al": 0.03, "Pb": 0.02}, "lowest_empty_state_shares": {"O": 0.4, "Si": 0.0, "Hf": 0.6, "Al": 0.0, "Pb": 0.0}, "threshold_shift_V": 0.076, "largest_force_left_eV_per_angstrom": 1.259, "dopants": {"Al": {"effective_coordination_number": 3.9, "oxygen_bond_angstrom": 1.769, "share_of_its_oxygens_on_Si": 0.3, "share_of_its_oxygens_on_Hf": 0.55}, "Pb": {"effective_coordination_number": 2.97, "oxygen_bond_angstrom": 2.341, "share_of_its_oxygens_on_Si": 0.5, "share_of_its_oxygens_on_Hf": 0.17}}, "Si_O_Si_bridges": 41, "oxygens_on_one_Si": 14, "O_O_bonds": 0}, "structure_from_the_learned_potentials": {"cell_angstrom": [10.5, 10.5, 29.0], "elements": "O O O Si O Si O Si O O O Si Si O Si O Si O O Si O O O Si Si O O O Si Si O Si O Si O Si O Si O Si O O Si O Si O O O O Si O O O O O O O O O O Si O Si O Si O O O O O Si O Hf Hf O Hf O O O O O O Hf O Hf Hf O Hf O Hf O O O O O Hf Hf Hf O O Hf O Hf O O O O Hf Hf O O O Hf O O O Hf O O Hf O O O Hf O O O O O O Hf O Hf O O O Hf O O Hf O O Hf O Al Pb Al O O Pb O Al O Al O O O Al Al O O O O", "tags": "1110100110100011111010010000001110010101011001001011010100111100100011102221121221221211112211121112121211212121221211222122212121112122121212211111111111111111111", "positions_angstrom": [[2.562, 5.952, 10.143], [4.387, 1.683, 12.051], [4.427, 0.191, 9.934], [3.048, 6.274, 8.637], [5.817, 6.082, 10.178], [3.704, 4.766, 6.172], [3.866, 1.414, 7.683], [4.914, 0.281, 11.503], [8.706, 2.333, 14.821], [5.513, 8.206, 5.558], [6.931, 5.244, 12.36], [8.765, 9.824, 6.49], [5.03, 0.634, 8.499], [2.208, 0.648, 5.734], [9.166, 0.846, 14.289], [8.768, 8.931, 10.995], [5.673, 7.321, 9.183], [0.342, 7.295, 10.803], [8.605, 1.424, 9.978], [8.962, 6.721, 6.681], [2.044, 6.718, 12.724], [8.94, 5.704, 7.961], [10.147, 10.12, 5.646], [1.433, 6.172, 11.298], [7.987, 1.631, 8.477], [7.657, 6.452, 5.711], [0.04, 3.918, 9.118], [5.44, 9.821, 7.608], [5.764, 9.775, 6.001], [8.961, 4.293, 8.758], [6.549, 0.058, 11.469], [7.185, 9.042, 11.252], [1.282, 1.756, 9.161], [3.611, 1.467, 6.082], [2.461, 5.691, 5.569], [3.05, 9.709, 16.669], [8.666, 0.412, 7.68], [9.025, 1.834, 11.515], [1.766, 6.825, 7.816], [0.955, 0.257, 9.057], [6.324, 6.992, 7.755], [7.875, 4.484, 9.945], [4.048, 3.216, 11.642], [6.371, 1.542, 8.55], [6.106, 6.777, 6.149], [8.999, 0.668, 12.661], [8.414, 3.063, 7.828], [5.112, 5.533, 5.746], [4.404, 9.683, 12.594], [1.471, 6.856, 6.207], [6.429, 8.549, 9.898], [0.566, 9.881, 10.294], [4.819, 0.511, 5.406], [4.184, 3.963, 13.13], [8.879, 8.308, 7.086], [5.327, 3.711, 10.757], [3.632, 4.993, 7.793], [3.628, 3.132, 5.76], [8.341, 10.226, 15.083], [0.088, 2.309, 11.404], [10.348, 8.77, 11.268], [5.983, 8.708, 15.234], [1.202, 9.896, 6.152], [1.726, 8.403, 5.672], [6.551, 4.792, 10.842], [1.096, 9.805, 7.756], [4.09, 7.516, 8.836], [7.354, 10.024, 5.673], [8.1, 2.997, 12.068], [2.624, 3.234, 10.829], [0.962, 3.311, 10.45], [10.402, 6.494, 5.94], [4.091, 9.387, 23.16], [9.348, 9.382, 23.172], [5.238, 0.634, 23.594], [5.606, 0.778, 18.16], [1.601, 0.415, 19.865], [0.312, 2.382, 21.776], [9.357, 7.424, 19.248], [5.563, 5.886, 21.775], [5.234, 4.137, 23.59], [4.224, 5.548, 18.731], [4.087, 5.884, 23.16], [8.094, 2.382, 21.59], [1.378, 1.982, 15.742], [1.429, 0.634, 22.058], [9.368, 4.158, 19.56], [10.278, 7.394, 17.294], [2.996, 2.123, 14.843], [0.296, 4.072, 17.988], [0.315, 9.384, 21.777], [8.089, 5.886, 21.589], [1.677, 0.149, 16.825], [9.32, 5.506, 17.376], [0.251, 0.835, 14.624], [1.424, 7.633, 22.054], [5.415, 4.311, 17.817], [2.924, 2.112, 19.499], [7.082, 9.774, 17.739], [2.798, 0.639, 23.533], [0.208, 0.597, 18.344], [10.491, 7.629, 23.588], [2.537, 6.005, 19.452], [5.234, 7.635, 23.591], [0.706, 4.734, 11.429], [6.774, 0.82, 19.874], [8.052, 0.635, 23.551], [1.573, 8.16, 14.034], [4.088, 2.384, 23.162], [1.192, 5.993, 17.986], [2.837, 5.881, 21.571], [9.617, 2.226, 17.878], [1.425, 4.132, 22.055], [2.843, 9.395, 21.573], [4.552, 2.617, 18.563], [5.569, 9.387, 21.781], [8.186, 2.423, 19.41], [2.954, 8.96, 15.226], [2.794, 4.136, 23.529], [9.346, 2.38, 23.172], [0.309, 5.881, 21.772], [1.794, 4.095, 19.847], [8.049, 7.635, 23.546], [6.679, 4.135, 22.072], [10.491, 4.131, 23.59], [6.914, 2.534, 17.492], [2.841, 2.382, 21.572], [4.371, 0.141, 16.769], [2.795, 7.636, 23.523], [4.045, 0.312, 19.484], [8.251, 9.208, 19.396], [6.976, 7.652, 19.987], [9.343, 5.88, 23.171], [9.273, 0.544, 19.753], [8.048, 4.134, 23.546], [8.098, 9.392, 21.59], [8.066, 5.848, 19.47], [10.495, 0.631, 23.593], [6.816, 5.775, 17.809], [6.683, 0.636, 22.075], [2.955, 8.789, 18.007], [5.568, 2.384, 21.782], [6.678, 7.635, 22.072], [1.633, 2.34, 17.985], [7.449, 9.118, 16.068], [5.458, 5.807, 13.897], [2.819, 9.427, 19.686], [0.361, 9.034, 12.763], [0.521, 7.458, 15.464], [9.035, 4.485, 13.29], [9.876, 9.359, 17.844], [7.89, 5.888, 16.433], [1.923, 7.828, 20.03], [5.669, 9.092, 13.632], [6.82, 4.068, 19.874], [4.703, 4.265, 15.982], [7.386, 4.661, 15.311], [7.251, 2.822, 15.631], [4.449, 2.998, 14.694], [6.772, 8.243, 12.592], [0.604, 3.768, 16.065], [8.346, 7.579, 16.307], [5.91, 2.123, 14.847]]}, "structure_after_r2SCAN": {"cell_angstrom": [10.5, 10.5, 29.0], "elements": "O O O Si O Si O Si O O O Si Si O Si O Si O O Si O O O Si Si O O O Si Si O Si O Si O Si O Si O Si O O Si O Si O O O O Si O O O O O O O O O O Si O Si O Si O O O O O Si O Hf Hf O Hf O O O O O O Hf O Hf Hf O Hf O Hf O O O O O Hf Hf Hf O O Hf O Hf O O O O Hf Hf O O O Hf O O O Hf O O Hf O O O Hf O O O O O O Hf O Hf O O O Hf O O Hf O O Hf O Al Pb Al O O Pb O Al O Al O O O Al Al O O O O", "tags": "1110100110100011111010010000001110010101011001001011010100111100100011102221121221221211112211121112121211212121221211222122212121112122121212211111111111111111111", "positions_angstrom": [[2.561, 5.901, 10.126], [4.373, 1.659, 11.935], [4.404, 0.142, 9.898], [3.048, 6.274, 8.637], [5.791, 6.094, 10.156], [3.704, 4.766, 6.172], [3.866, 1.414, 7.683], [4.93, 0.249, 11.451], [8.117, 2.124, 14.713], [5.513, 8.206, 5.558], [6.77, 5.177, 12.318], [8.765, 9.824, 6.49], [5.03, 0.634, 8.499], [2.208, 0.648, 5.734], [8.604, 0.666, 14.235], [8.787, 8.953, 10.746], [5.663, 7.327, 9.16], [0.281, 7.17, 10.751], [8.602, 1.39, 9.966], [8.962, 6.721, 6.681], [1.981, 6.552, 12.665], [8.94, 5.704, 7.961], [10.147, 10.12, 5.646], [1.381, 6.042, 11.231], [7.987, 1.631, 8.477], [7.657, 6.452, 5.711], [0.04, 3.918, 9.118], [5.44, 9.821, 7.608], [5.764, 9.775, 6.001], [8.961, 4.293, 8.758], [6.578, 0.076, 11.37], [7.217, 9.061, 11.119], [1.163, 1.716, 9.159], [3.611, 1.467, 6.082], [2.461, 5.691, 5.569], [2.697, 9.447, 16.491], [8.666, 0.412, 7.68], [8.982, 1.774, 11.51], [1.766, 6.825, 7.816], [0.947, 0.2, 9.075], [6.324, 6.992, 7.755], [7.851, 4.475, 9.935], [3.964, 3.152, 11.468], [6.371, 1.542, 8.55], [6.106, 6.777, 6.149], [8.89, 0.586, 12.656], [8.414, 3.063, 7.828], [5.112, 5.533, 5.746], [4.5, 9.653, 12.546], [1.471, 6.856, 6.207], [6.408, 8.581, 9.809], [0.699, 9.775, 10.315], [4.819, 0.511, 5.406], [3.902, 3.909, 12.933], [8.879, 8.308, 7.086], [5.25, 3.699, 10.629], [3.632, 4.993, 7.793], [3.628, 3.132, 5.76], [7.493, 10.03, 14.63], [0.052, 2.209, 11.42], [10.318, 8.671, 11.164], [5.634, 8.277, 14.986], [1.202, 9.896, 6.152], [1.726, 8.403, 5.672], [6.483, 4.768, 10.775], [1.096, 9.805, 7.756], [4.09, 7.516, 8.836], [7.354, 10.024, 5.673], [8.034, 2.931, 12.032], [2.564, 3.141, 10.651], [0.903, 3.202, 10.406], [10.402, 6.494, 5.94], [3.51, 9.197, 22.849], [8.766, 9.192, 22.861], [4.656, 0.444, 23.283], [5.087, 0.634, 17.923], [1.024, 0.234, 19.529], [-0.27, 2.192, 21.464], [8.839, 7.204, 18.978], [4.982, 5.696, 21.464], [4.652, 3.947, 23.278], [3.7, 5.39, 18.508], [3.506, 5.694, 22.848], [7.512, 2.192, 21.278], [0.94, 1.776, 15.5], [0.847, 0.444, 21.746], [8.822, 3.982, 19.269], [9.81, 7.156, 17.026], [2.453, 2.021, 14.447], [-0.248, 3.863, 17.67], [-0.267, 9.194, 21.466], [7.508, 5.696, 21.277], [1.383, -0.059, 16.667], [8.81, 5.282, 17.053], [-0.506, 0.5, 15.008], [0.842, 7.443, 21.742], [4.871, 4.155, 17.591], [2.35, 1.918, 19.19], [6.638, 9.611, 17.492], [2.216, 0.449, 23.221], [-0.34, 0.382, 17.92], [9.909, 7.438, 23.276], [1.987, 5.831, 19.158], [4.652, 7.444, 23.279], [0.678, 4.611, 11.407], [6.249, 0.615, 19.609], [7.47, 0.444, 23.239], [1.265, 7.866, 13.929], [3.507, 2.194, 22.851], [0.693, 5.744, 17.666], [2.255, 5.69, 21.259], [9.079, 2.065, 17.612], [0.844, 3.942, 21.744], [2.261, 9.205, 21.261], [3.971, 2.427, 18.246], [4.987, 9.197, 21.469], [7.67, 2.235, 19.119], [2.596, 8.668, 15.084], [2.213, 3.945, 23.217], [8.764, 2.19, 22.86], [-0.273, 5.691, 21.46], [1.24, 3.899, 19.53], [7.467, 7.445, 23.234], [6.098, 3.945, 21.76], [9.909, 3.941, 23.278], [6.388, 2.359, 17.277], [2.26, 2.192, 21.26], [4.041, -0.173, 16.502], [2.213, 7.446, 23.211], [3.483, 0.15, 19.196], [7.76, 8.998, 19.127], [6.437, 7.471, 19.682], [8.762, 5.69, 22.86], [8.764, 0.335, 19.395], [7.466, 3.943, 23.234], [7.516, 9.202, 21.278], [7.52, 5.662, 19.183], [9.914, 0.441, 23.281], [6.293, 5.618, 17.531], [6.102, 0.445, 21.763], [2.587, 8.505, 17.812], [4.986, 2.194, 21.47], [6.097, 7.445, 21.761], [1.11, 2.168, 17.627], [6.957, 8.866, 15.903], [5.064, 5.836, 13.668], [2.259, 9.244, 19.395], [0.156, 8.906, 12.722], [0.094, 7.121, 15.233], [8.76, 4.47, 13.293], [9.393, 9.115, 17.519], [7.367, 5.727, 16.168], [1.289, 7.648, 19.705], [5.831, 9.1, 13.536], [6.254, 3.89, 19.577], [4.145, 4.102, 15.777], [6.861, 4.489, 15.078], [6.662, 2.691, 15.419], [3.942, 2.882, 14.439], [6.877, 8.222, 12.442], [0.086, 3.516, 15.728], [7.93, 7.391, 16.061], [5.34, 1.93, 14.692]]}, "run_times": ["melt and quench of 2 cells with the learned potential PET-MAD, 64 runs (163 atoms): 2,264 to 5,360 s each on 4 vCPUs (AMD EPYC, Intel Xeon).", "r²SCAN relaxation, 128 runs (163 atoms): 98 to 851 s each on 16 vCPUs (AMD EPYC, Intel Xeon).", "HSE06 single point, 4 runs (163 atoms): 408 to 839 s each on 16 vCPUs (AMD EPYC, Intel Xeon)."]}